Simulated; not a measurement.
{"series": "On amorphous SiO₂ with 4.1 F per nm², a compound of Si hands one Cl to one Si atom, and leaves with one of the surface's halogen atoms", "what_changes": "the ligands that stay", "about": "These values are gathered from the members' own records, and the series may have further members that aren't given here. A pair of members is compared in the methods that have both. The methods disagree on it if two put it in opposite orders, each by more than any stated margin, and it's otherwise too close to tell if one is within that margin. Signs are counted likewise. A percentage is null where the mean size is within the margin. Agreement between methods doesn't show that they're right.", "quantities": [{"quantity": "the barrier from the lowest earlier minimum on the surface to the saddle, in eV", "methods_and_checks": ["A model of a step in thermal atomic layer etching. Materials and reagents are varied systematically, so this pair needn't be a known or workable etch. A star marks what is bound to the surface. Each gas is the one written molecule, though some would condense or form dimers, as those of Al and Ga do strongly. Plane-wave PAW DFT on slabs in the DFT code, with no zero-point terms. A learned potential proposed the structures, r²SCAN+rVV10 converged them, and any other method is a single point on those. This sort missed our check against the temperatures at which chlorosilanes begin to exchange Cl for F on fluoride powders, which tests only an order. Over 14 cases, the path's highest point over the free reagent in r²SCAN+rVV10 put 16 of 22 like pairs (73%) in the measured order, where the mark was 75% and chance gives 50%. No other reagent or sort of surface was tested. Si(CH₃)₄, which doesn't react, lay above SiCl₄ on 5 of the 5 fluorides that have both values, where the mark was 5 of 6. No single step's measured barrier was found. RPBE has no dispersion term, so can put a state that dispersion binds, as it does a large adsorbed molecule, far too high. The methods' agreement is therefore also counted without it. A value “on a cluster” is a hybrid's on the slab, corrected to the named method on a cluster that is cut from it, and so isn't independent of that hybrid's. A search with twice the effort and another seed led DFT to a highest saddle or a product over 0.1 eV lower in 8 of 28 repeated cases (by up to 1.19 eV), and to another sort of outcome in 3. On bare oxides alone, it found a lower one in 4 of 7. "], "members": [{"member": "SiCl(CH₃)₃", "note": "F* + SiCl(CH₃)₃ → Cl* + SiF(CH₃)₃. Si goes to a terminal F of the same Si atom. It's on the prepared surface, which can rebuild to a lower form. Its own record lists a doubt.", "r²SCAN+rVV10": 1.76, "CCSD(T) on a cluster": 1.96, "HSE06-D3(BJ)": 1.84, "rev-vdW-DF2": 1.7, "RPBE": 2.06, "ωB97M-V": 1.76}, {"member": "SiCl₂(CH₃)₂", "note": "F* + SiCl₂(CH₃)₂ → Cl* + SiFCl(CH₃)₂. Si goes to a terminal F of the same Si atom. It's on the prepared surface, which can rebuild to a lower form. Its own record lists a doubt.", "r²SCAN+rVV10": 1.89, "CCSD(T) on a cluster": 2.11, "HSE06-D3(BJ)": 1.97, "rev-vdW-DF2": 1.8, "RPBE": 1.84, "ωB97M-V": 1.91}, {"member": "SiCl₃(CH₃)", "note": "F* + SiCl₃(CH₃) → Cl* + SiFCl₂(CH₃). Si goes to a terminal F of the same Si atom. It's on the prepared surface, which can rebuild to a lower form. Its own record lists a doubt.", "r²SCAN+rVV10": 1.95, "CCSD(T) on a cluster": 2.18, "HSE06-D3(BJ)": 2.02, "rev-vdW-DF2": 1.87, "RPBE": 2.01, "ωB97M-V": 1.98}, {"member": "SiCl₄", "note": "F* + SiCl₄ → Cl* + SiFCl₃. Si goes to a terminal F of the same Si atom. It's on the prepared surface, which can rebuild to a lower form. Its own record lists a doubt.", "r²SCAN+rVV10": 2.13, "CCSD(T) on a cluster": 2.36, "HSE06-D3(BJ)": 2.22, "rev-vdW-DF2": 2.05, "RPBE": 2.03, "ωB97M-V": 2.18}, {"member": "SiHCl(CH₃)₂", "note": "F* + SiHCl(CH₃)₂ → Cl* + SiHF(CH₃)₂. Si goes to a terminal F of the same Si atom. It's on the prepared surface, which can rebuild to a lower form. Its own record lists a doubt.", "r²SCAN+rVV10": 1.8, "CCSD(T) on a cluster": 2.02, "HSE06-D3(BJ)": 1.88, "rev-vdW-DF2": 1.72, "RPBE": 1.71, "ωB97M-V": 1.82}], "agreement": {"margin": 0.03, "all methods but CCSD(T) on a cluster and RPBE": {"on_each_member's_sign": {"agree": 5, "disagree": 0}, "on_each_pair's_order": {"agree": 9, "disagree": 0, "too_close_to_tell": 1}}, "all methods": {"on_each_member's_sign": {"agree": 5, "disagree": 0}, "on_each_pair's_order": {"agree": 5, "disagree": 3, "too_close_to_tell": 2}}, "HSE06-D3(BJ) against r²SCAN+rVV10": {"on_each_member's_sign": {"agree": 5, "disagree": 0}, "on_each_pair's_order": {"agree": 10, "disagree": 0}, "mean_difference": 0.08, "mean_absolute_difference_as_percent_of_the_mean_size": 4.2, "mean_absolute_difference_in_changes_between_members_as_percent_of_their_mean_size": 4.5}, "rev-vdW-DF2 against r²SCAN+rVV10": {"on_each_member's_sign": {"agree": 5, "disagree": 0}, "on_each_pair's_order": {"agree": 9, "disagree": 0, "too_close_to_tell": 1}, "mean_difference": -0.078, "mean_absolute_difference_as_percent_of_the_mean_size": 4.1, "mean_absolute_difference_in_changes_between_members_as_percent_of_their_mean_size": 6.7}, "ωB97M-V against r²SCAN+rVV10": {"on_each_member's_sign": {"agree": 5, "disagree": 0}, "on_each_pair's_order": {"agree": 10, "disagree": 0}, "mean_difference": 0.024, "mean_absolute_difference_as_percent_of_the_mean_size": 1.3, "mean_absolute_difference_in_changes_between_members_as_percent_of_their_mean_size": 12.4}, "CCSD(T) on a cluster against r²SCAN+rVV10": {"on_each_member's_sign": {"agree": 5, "disagree": 0}, "on_each_pair's_order": {"agree": 10, "disagree": 0}, "mean_difference": 0.22, "mean_absolute_difference_as_percent_of_the_mean_size": 11.5, "mean_absolute_difference_in_changes_between_members_as_percent_of_their_mean_size": 7.9}, "RPBE against r²SCAN+rVV10": {"on_each_member's_sign": {"agree": 5, "disagree": 0}, "on_each_pair's_order": {"agree": 5, "disagree": 3, "too_close_to_tell": 2}, "mean_difference": 0.024, "mean_absolute_difference_as_percent_of_the_mean_size": 6.3, "mean_absolute_difference_in_changes_between_members_as_percent_of_their_mean_size": 106.7}}}, {"quantity": "the largest rise on the whole way from the reactants to the products, any desorption included, in eV", "methods_and_checks": ["A model of a step in thermal atomic layer etching. Materials and reagents are varied systematically, so this pair needn't be a known or workable etch. A star marks what is bound to the surface. Each gas is the one written molecule, though some would condense or form dimers, as those of Al and Ga do strongly. Plane-wave PAW DFT on slabs in the DFT code, with no zero-point terms. A learned potential proposed the structures, r²SCAN+rVV10 converged them, and any other method is a single point on those. This sort missed our check against the temperatures at which chlorosilanes begin to exchange Cl for F on fluoride powders, which tests only an order. Over 14 cases, the path's highest point over the free reagent in r²SCAN+rVV10 put 16 of 22 like pairs (73%) in the measured order, where the mark was 75% and chance gives 50%. No other reagent or sort of surface was tested. Si(CH₃)₄, which doesn't react, lay above SiCl₄ on 5 of the 5 fluorides that have both values, where the mark was 5 of 6. No single step's measured barrier was found. RPBE has no dispersion term, so can put a state that dispersion binds, as it does a large adsorbed molecule, far too high. The methods' agreement is therefore also counted without it. A value “on a cluster” is a hybrid's on the slab, corrected to the named method on a cluster that is cut from it, and so isn't independent of that hybrid's. A search with twice the effort and another seed led DFT to a highest saddle or a product over 0.1 eV lower in 8 of 28 repeated cases (by up to 1.19 eV), and to another sort of outcome in 3. On bare oxides alone, it found a lower one in 4 of 7. "], "members": [{"member": "SiCl(CH₃)₃", "note": "F* + SiCl(CH₃)₃ → Cl* + SiF(CH₃)₃. Si goes to a terminal F of the same Si atom. It's on the prepared surface, which can rebuild to a lower form. Its own record lists a doubt.", "r²SCAN+rVV10": 1.76, "CCSD(T) on a cluster": 1.96, "HSE06-D3(BJ)": 1.84, "rev-vdW-DF2": 1.7, "RPBE": 2.32, "ωB97M-V": 1.76}, {"member": "SiCl₂(CH₃)₂", "note": "F* + SiCl₂(CH₃)₂ → Cl* + SiFCl(CH₃)₂. Si goes to a terminal F of the same Si atom. It's on the prepared surface, which can rebuild to a lower form. Its own record lists a doubt.", "r²SCAN+rVV10": 1.89, "CCSD(T) on a cluster": 2.11, "HSE06-D3(BJ)": 1.97, "rev-vdW-DF2": 1.8, "RPBE": 2.27, "ωB97M-V": 1.91}, {"member": "SiCl₃(CH₃)", "note": "F* + SiCl₃(CH₃) → Cl* + SiFCl₂(CH₃). Si goes to a terminal F of the same Si atom. It's on the prepared surface, which can rebuild to a lower form. Its own record lists a doubt.", "r²SCAN+rVV10": 1.95, "CCSD(T) on a cluster": 2.18, "HSE06-D3(BJ)": 2.02, "rev-vdW-DF2": 1.87, "RPBE": 2.35, "ωB97M-V": 1.98}, {"member": "SiCl₄", "note": "F* + SiCl₄ → Cl* + SiFCl₃. Si goes to a terminal F of the same Si atom. It's on the prepared surface, which can rebuild to a lower form. Its own record lists a doubt.", "r²SCAN+rVV10": 2.13, "CCSD(T) on a cluster": 2.36, "HSE06-D3(BJ)": 2.22, "rev-vdW-DF2": 2.05, "RPBE": 2.43, "ωB97M-V": 2.18}, {"member": "SiHCl(CH₃)₂", "note": "F* + SiHCl(CH₃)₂ → Cl* + SiHF(CH₃)₂. Si goes to a terminal F of the same Si atom. It's on the prepared surface, which can rebuild to a lower form. Its own record lists a doubt.", "r²SCAN+rVV10": 1.8, "CCSD(T) on a cluster": 2.02, "HSE06-D3(BJ)": 1.88, "rev-vdW-DF2": 1.72, "RPBE": 2.2, "ωB97M-V": 1.82}], "agreement": {"margin": 0.03, "all methods but CCSD(T) on a cluster and RPBE": {"on_each_member's_sign": {"agree": 5, "disagree": 0}, "on_each_pair's_order": {"agree": 9, "disagree": 0, "too_close_to_tell": 1}}, "all methods": {"on_each_member's_sign": {"agree": 5, "disagree": 0}, "on_each_pair's_order": {"agree": 7, "disagree": 2, "too_close_to_tell": 1}}, "HSE06-D3(BJ) against r²SCAN+rVV10": {"on_each_member's_sign": {"agree": 5, "disagree": 0}, "on_each_pair's_order": {"agree": 10, "disagree": 0}, "mean_difference": 0.08, "mean_absolute_difference_as_percent_of_the_mean_size": 4.2, "mean_absolute_difference_in_changes_between_members_as_percent_of_their_mean_size": 4.5}, "rev-vdW-DF2 against r²SCAN+rVV10": {"on_each_member's_sign": {"agree": 5, "disagree": 0}, "on_each_pair's_order": {"agree": 9, "disagree": 0, "too_close_to_tell": 1}, "mean_difference": -0.078, "mean_absolute_difference_as_percent_of_the_mean_size": 4.1, "mean_absolute_difference_in_changes_between_members_as_percent_of_their_mean_size": 6.7}, "ωB97M-V against r²SCAN+rVV10": {"on_each_member's_sign": {"agree": 5, "disagree": 0}, "on_each_pair's_order": {"agree": 10, "disagree": 0}, "mean_difference": 0.024, "mean_absolute_difference_as_percent_of_the_mean_size": 1.3, "mean_absolute_difference_in_changes_between_members_as_percent_of_their_mean_size": 12.4}, "CCSD(T) on a cluster against r²SCAN+rVV10": {"on_each_member's_sign": {"agree": 5, "disagree": 0}, "on_each_pair's_order": {"agree": 10, "disagree": 0}, "mean_difference": 0.22, "mean_absolute_difference_as_percent_of_the_mean_size": 11.5, "mean_absolute_difference_in_changes_between_members_as_percent_of_their_mean_size": 7.9}, "RPBE against r²SCAN+rVV10": {"on_each_member's_sign": {"agree": 5, "disagree": 0}, "on_each_pair's_order": {"agree": 7, "disagree": 2, "too_close_to_tell": 1}, "mean_difference": 0.408, "mean_absolute_difference_as_percent_of_the_mean_size": 21.4, "mean_absolute_difference_in_changes_between_members_as_percent_of_their_mean_size": 60.7}}}, {"quantity": "the saddle's energy from the gas, in eV", "methods_and_checks": ["A model of a step in thermal atomic layer etching. Materials and reagents are varied systematically, so this pair needn't be a known or workable etch. A star marks what is bound to the surface. Each gas is the one written molecule, though some would condense or form dimers, as those of Al and Ga do strongly. Plane-wave PAW DFT on slabs in the DFT code, with no zero-point terms. A learned potential proposed the structures, r²SCAN+rVV10 converged them, and any other method is a single point on those. This sort missed our check against the temperatures at which chlorosilanes begin to exchange Cl for F on fluoride powders, which tests only an order. Over 14 cases, the path's highest point over the free reagent in r²SCAN+rVV10 put 16 of 22 like pairs (73%) in the measured order, where the mark was 75% and chance gives 50%. No other reagent or sort of surface was tested. Si(CH₃)₄, which doesn't react, lay above SiCl₄ on 5 of the 5 fluorides that have both values, where the mark was 5 of 6. No single step's measured barrier was found. RPBE has no dispersion term, so can put a state that dispersion binds, as it does a large adsorbed molecule, far too high. The methods' agreement is therefore also counted without it. A value “on a cluster” is a hybrid's on the slab, corrected to the named method on a cluster that is cut from it, and so isn't independent of that hybrid's. A search with twice the effort and another seed led DFT to a highest saddle or a product over 0.1 eV lower in 8 of 28 repeated cases (by up to 1.19 eV), and to another sort of outcome in 3. On bare oxides alone, it found a lower one in 4 of 7. "], "members": [{"member": "SiCl(CH₃)₃", "note": "F* + SiCl(CH₃)₃ → Cl* + SiF(CH₃)₃. Si goes to a terminal F of the same Si atom. It's on the prepared surface, which can rebuild to a lower form. Its own record lists a doubt.", "r²SCAN+rVV10": 1.35, "CCSD(T) on a cluster": 1.53, "HSE06-D3(BJ)": 1.35, "rev-vdW-DF2": 1.34, "RPBE": 2.32, "ωB97M-V": 1.32}, {"member": "SiCl₂(CH₃)₂", "note": "F* + SiCl₂(CH₃)₂ → Cl* + SiFCl(CH₃)₂. Si goes to a terminal F of the same Si atom. It's on the prepared surface, which can rebuild to a lower form. Its own record lists a doubt.", "r²SCAN+rVV10": 1.34, "CCSD(T) on a cluster": 1.53, "HSE06-D3(BJ)": 1.32, "rev-vdW-DF2": 1.33, "RPBE": 2.27, "ωB97M-V": 1.32}, {"member": "SiCl₃(CH₃)", "note": "F* + SiCl₃(CH₃) → Cl* + SiFCl₂(CH₃). Si goes to a terminal F of the same Si atom. It's on the prepared surface, which can rebuild to a lower form. Its own record lists a doubt.", "r²SCAN+rVV10": 1.45, "CCSD(T) on a cluster": 1.65, "HSE06-D3(BJ)": 1.42, "rev-vdW-DF2": 1.45, "RPBE": 2.35, "ωB97M-V": 1.44}, {"member": "SiCl₄", "note": "F* + SiCl₄ → Cl* + SiFCl₃. Si goes to a terminal F of the same Si atom. It's on the prepared surface, which can rebuild to a lower form. Its own record lists a doubt.", "r²SCAN+rVV10": 1.6, "CCSD(T) on a cluster": 1.81, "HSE06-D3(BJ)": 1.57, "rev-vdW-DF2": 1.6, "RPBE": 2.43, "ωB97M-V": 1.61}, {"member": "SiHCl(CH₃)₂", "note": "F* + SiHCl(CH₃)₂ → Cl* + SiHF(CH₃)₂. Si goes to a terminal F of the same Si atom. It's on the prepared surface, which can rebuild to a lower form. Its own record lists a doubt.", "r²SCAN+rVV10": 1.33, "CCSD(T) on a cluster": 1.52, "HSE06-D3(BJ)": 1.32, "rev-vdW-DF2": 1.32, "RPBE": 2.2, "ωB97M-V": 1.31}], "agreement": {"margin": 0.03, "all methods but CCSD(T) on a cluster and RPBE": {"on_each_member's_sign": {"agree": 5, "disagree": 0}, "on_each_pair's_order": {"agree": 7, "disagree": 0, "too_close_to_tell": 3}}, "all methods": {"on_each_member's_sign": {"agree": 5, "disagree": 0}, "on_each_pair's_order": {"agree": 6, "disagree": 0, "too_close_to_tell": 4}}, "HSE06-D3(BJ) against r²SCAN+rVV10": {"on_each_member's_sign": {"agree": 5, "disagree": 0}, "on_each_pair's_order": {"agree": 7, "disagree": 0, "too_close_to_tell": 3}, "mean_difference": -0.018, "mean_absolute_difference_as_percent_of_the_mean_size": 1.3, "mean_absolute_difference_in_changes_between_members_as_percent_of_their_mean_size": 12.3}, "rev-vdW-DF2 against r²SCAN+rVV10": {"on_each_member's_sign": {"agree": 5, "disagree": 0}, "on_each_pair's_order": {"agree": 7, "disagree": 0, "too_close_to_tell": 3}, "mean_difference": -0.006, "mean_absolute_difference_as_percent_of_the_mean_size": 0.4, "mean_absolute_difference_in_changes_between_members_as_percent_of_their_mean_size": 4.6}, "ωB97M-V against r²SCAN+rVV10": {"on_each_member's_sign": {"agree": 5, "disagree": 0}, "on_each_pair's_order": {"agree": 7, "disagree": 0, "too_close_to_tell": 3}, "mean_difference": -0.014, "mean_absolute_difference_as_percent_of_the_mean_size": 1.3, "mean_absolute_difference_in_changes_between_members_as_percent_of_their_mean_size": 13.8}, "CCSD(T) on a cluster against r²SCAN+rVV10": {"on_each_member's_sign": {"agree": 5, "disagree": 0}, "on_each_pair's_order": {"agree": 7, "disagree": 0, "too_close_to_tell": 3}, "mean_difference": 0.194, "mean_absolute_difference_as_percent_of_the_mean_size": 13.7, "mean_absolute_difference_in_changes_between_members_as_percent_of_their_mean_size": 10.8}, "RPBE against r²SCAN+rVV10": {"on_each_member's_sign": {"agree": 5, "disagree": 0}, "on_each_pair's_order": {"agree": 6, "disagree": 0, "too_close_to_tell": 4}, "mean_difference": 0.9, "mean_absolute_difference_as_percent_of_the_mean_size": 63.6, "mean_absolute_difference_in_changes_between_members_as_percent_of_their_mean_size": 52.3}}}, {"quantity": "the adsorption energy, in eV", "methods_and_checks": ["A model of a step in thermal atomic layer etching. Materials and reagents are varied systematically, so this pair needn't be a known or workable etch. A star marks what is bound to the surface. Each gas is the one written molecule, though some would condense or form dimers, as those of Al and Ga do strongly. Plane-wave PAW DFT on slabs in the DFT code, with no zero-point terms. A learned potential proposed the structures, r²SCAN+rVV10 converged them, and any other method is a single point on those. This sort missed our check against the temperatures at which chlorosilanes begin to exchange Cl for F on fluoride powders, which tests only an order. Over 14 cases, the path's highest point over the free reagent in r²SCAN+rVV10 put 16 of 22 like pairs (73%) in the measured order, where the mark was 75% and chance gives 50%. No other reagent or sort of surface was tested. Si(CH₃)₄, which doesn't react, lay above SiCl₄ on 5 of the 5 fluorides that have both values, where the mark was 5 of 6. No single step's measured barrier was found. RPBE has no dispersion term, so can put a state that dispersion binds, as it does a large adsorbed molecule, far too high. The methods' agreement is therefore also counted without it. A value “on a cluster” is a hybrid's on the slab, corrected to the named method on a cluster that is cut from it, and so isn't independent of that hybrid's. A search with twice the effort and another seed led DFT to a highest saddle or a product over 0.1 eV lower in 8 of 28 repeated cases (by up to 1.19 eV), and to another sort of outcome in 3. On bare oxides alone, it found a lower one in 4 of 7. "], "members": [{"member": "SiCl(CH₃)₃", "note": "F* + SiCl(CH₃)₃ → Cl* + SiF(CH₃)₃. It's on the prepared surface, which can rebuild to a lower form. Its own record lists a doubt. ", "r²SCAN+rVV10": -0.41, "CCSD(T) on a cluster": -0.43, "HSE06-D3(BJ)": -0.49, "rev-vdW-DF2": -0.36, "RPBE": 0.26, "ωB97M-V": -0.44}, {"member": "SiCl₂(CH₃)₂", "note": "F* + SiCl₂(CH₃)₂ → Cl* + SiFCl(CH₃)₂. It's on the prepared surface, which can rebuild to a lower form. Its own record lists a doubt.", "r²SCAN+rVV10": -0.55, "CCSD(T) on a cluster": -0.58, "HSE06-D3(BJ)": -0.65, "rev-vdW-DF2": -0.47, "RPBE": 0.44, "ωB97M-V": -0.59}, {"member": "SiCl₃(CH₃)", "note": "F* + SiCl₃(CH₃) → Cl* + SiFCl₂(CH₃). It's on the prepared surface, which can rebuild to a lower form. Its own record lists a doubt.", "r²SCAN+rVV10": -0.5, "CCSD(T) on a cluster": -0.53, "HSE06-D3(BJ)": -0.59, "rev-vdW-DF2": -0.42, "RPBE": 0.35, "ωB97M-V": -0.53}, {"member": "SiCl₄", "note": "F* + SiCl₄ → Cl* + SiFCl₃. It's on the prepared surface, which can rebuild to a lower form. Its own record lists a doubt.", "r²SCAN+rVV10": -0.53, "CCSD(T) on a cluster": -0.55, "HSE06-D3(BJ)": -0.66, "rev-vdW-DF2": -0.45, "RPBE": 0.4, "ωB97M-V": -0.57}, {"member": "SiHCl(CH₃)₂", "note": "F* + SiHCl(CH₃)₂ → Cl* + SiHF(CH₃)₂. It's on the prepared surface, which can rebuild to a lower form. Its own record lists a doubt.", "r²SCAN+rVV10": -0.47, "CCSD(T) on a cluster": -0.5, "HSE06-D3(BJ)": -0.56, "rev-vdW-DF2": -0.4, "RPBE": 0.49, "ωB97M-V": -0.51}], "agreement": {"margin": 0.03, "all methods but CCSD(T) on a cluster and RPBE": {"on_each_member's_sign": {"agree": 5, "disagree": 0}, "on_each_pair's_order": {"agree": 7, "disagree": 0, "too_close_to_tell": 3}}, "all methods": {"on_each_member's_sign": {"agree": 0, "disagree": 5}, "on_each_pair's_order": {"agree": 2, "disagree": 6, "too_close_to_tell": 2}}, "HSE06-D3(BJ) against r²SCAN+rVV10": {"on_each_member's_sign": {"agree": 5, "disagree": 0}, "on_each_pair's_order": {"agree": 7, "disagree": 0, "too_close_to_tell": 3}, "mean_difference": -0.098, "mean_absolute_difference_as_percent_of_the_mean_size": 19.9, "mean_absolute_difference_in_changes_between_members_as_percent_of_their_mean_size": 32.4}, "rev-vdW-DF2 against r²SCAN+rVV10": {"on_each_member's_sign": {"agree": 5, "disagree": 0}, "on_each_pair's_order": {"agree": 7, "disagree": 0, "too_close_to_tell": 3}, "mean_difference": 0.072, "mean_absolute_difference_as_percent_of_the_mean_size": 14.6, "mean_absolute_difference_in_changes_between_members_as_percent_of_their_mean_size": 20.6}, "ωB97M-V against r²SCAN+rVV10": {"on_each_member's_sign": {"agree": 5, "disagree": 0}, "on_each_pair's_order": {"agree": 7, "disagree": 0, "too_close_to_tell": 3}, "mean_difference": -0.036, "mean_absolute_difference_as_percent_of_the_mean_size": 7.3, "mean_absolute_difference_in_changes_between_members_as_percent_of_their_mean_size": 8.8}, "CCSD(T) on a cluster against r²SCAN+rVV10": {"on_each_member's_sign": {"agree": 5, "disagree": 0}, "on_each_pair's_order": {"agree": 7, "disagree": 0, "too_close_to_tell": 3}, "mean_difference": -0.026, "mean_absolute_difference_as_percent_of_the_mean_size": 5.3, "mean_absolute_difference_in_changes_between_members_as_percent_of_their_mean_size": 8.8}, "RPBE against r²SCAN+rVV10": {"on_each_member's_sign": {"agree": 0, "disagree": 5}, "on_each_pair's_order": {"agree": 2, "disagree": 5, "too_close_to_tell": 3}, "mean_difference": 0.88, "mean_absolute_difference_as_percent_of_the_mean_size": 178.9, "mean_absolute_difference_in_changes_between_members_as_percent_of_their_mean_size": 220.6}}}, {"quantity": "the reaction energy, in eV", "methods_and_checks": ["A model of a step in thermal atomic layer etching. Materials and reagents are varied systematically, so this pair needn't be a known or workable etch. A star marks what is bound to the surface. Each gas is the one written molecule, though some would condense or form dimers, as those of Al and Ga do strongly. Plane-wave PAW DFT on slabs in the DFT code, with no zero-point terms. A learned potential proposed the structures, r²SCAN+rVV10 converged them, and any other method is a single point on those. This sort missed our check against the temperatures at which chlorosilanes begin to exchange Cl for F on fluoride powders, which tests only an order. Over 14 cases, the path's highest point over the free reagent in r²SCAN+rVV10 put 16 of 22 like pairs (73%) in the measured order, where the mark was 75% and chance gives 50%. No other reagent or sort of surface was tested. Si(CH₃)₄, which doesn't react, lay above SiCl₄ on 5 of the 5 fluorides that have both values, where the mark was 5 of 6. No single step's measured barrier was found. RPBE has no dispersion term, so can put a state that dispersion binds, as it does a large adsorbed molecule, far too high. The methods' agreement is therefore also counted without it. A value “on a cluster” is a hybrid's on the slab, corrected to the named method on a cluster that is cut from it, and so isn't independent of that hybrid's. A search with twice the effort and another seed led DFT to a highest saddle or a product over 0.1 eV lower in 8 of 28 repeated cases (by up to 1.19 eV), and to another sort of outcome in 3. On bare oxides alone, it found a lower one in 4 of 7. "], "members": [{"member": "SiCl(CH₃)₃", "note": "F* + SiCl(CH₃)₃ → Cl* + SiF(CH₃)₃. It's on the prepared surface, which can rebuild to a lower form. Its own record lists a doubt.", "r²SCAN+rVV10": 0.18, "CCSD(T) on a cluster": 0.2, "HSE06-D3(BJ)": 0.17, "rev-vdW-DF2": 0.16, "RPBE": 0.18, "ωB97M-V": 0.16}, {"member": "SiCl₂(CH₃)₂", "note": "F* + SiCl₂(CH₃)₂ → Cl* + SiFCl(CH₃)₂. It's on the prepared surface, which can rebuild to a lower form. Its own record lists a doubt.", "r²SCAN+rVV10": 0.1, "CCSD(T) on a cluster": 0.12, "HSE06-D3(BJ)": 0.1, "rev-vdW-DF2": 0.1, "RPBE": 0.11, "ωB97M-V": 0.09}, {"member": "SiCl₃(CH₃)", "note": "F* + SiCl₃(CH₃) → Cl* + SiFCl₂(CH₃). It's on the prepared surface, which can rebuild to a lower form. Its own record lists a doubt.", "r²SCAN+rVV10": 0.05, "CCSD(T) on a cluster": 0.07, "HSE06-D3(BJ)": 0.05, "rev-vdW-DF2": 0.06, "RPBE": 0.08, "ωB97M-V": 0.04}, {"member": "SiCl₄", "note": "F* + SiCl₄ → Cl* + SiFCl₃. It's on the prepared surface, which can rebuild to a lower form. Its own record lists a doubt.", "r²SCAN+rVV10": 0.03, "CCSD(T) on a cluster": 0.05, "HSE06-D3(BJ)": 0.03, "rev-vdW-DF2": 0.04, "RPBE": 0.06, "ωB97M-V": 0.02}, {"member": "SiHCl(CH₃)₂", "note": "F* + SiHCl(CH₃)₂ → Cl* + SiHF(CH₃)₂. It's on the prepared surface, which can rebuild to a lower form. Its own record lists a doubt.", "r²SCAN+rVV10": 0.18, "CCSD(T) on a cluster": 0.2, "HSE06-D3(BJ)": 0.17, "rev-vdW-DF2": 0.16, "RPBE": 0.19, "ωB97M-V": 0.16}], "agreement": {"margin": 0.03, "all methods but CCSD(T) on a cluster and RPBE": {"on_each_member's_sign": {"agree": 4, "disagree": 0, "too_close_to_tell": 1}, "on_each_pair's_order": {"agree": 8, "disagree": 0, "too_close_to_tell": 2}}, "all methods": {"on_each_member's_sign": {"agree": 4, "disagree": 0, "too_close_to_tell": 1}, "on_each_pair's_order": {"agree": 7, "disagree": 0, "too_close_to_tell": 3}}, "HSE06-D3(BJ) against r²SCAN+rVV10": {"on_each_member's_sign": {"agree": 4, "disagree": 0, "too_close_to_tell": 1}, "on_each_pair's_order": {"agree": 8, "disagree": 0, "too_close_to_tell": 2}, "mean_difference": -0.004, "mean_absolute_difference_as_percent_of_the_mean_size": 3.7, "mean_absolute_difference_in_changes_between_members_as_percent_of_their_mean_size": 7.0}, "rev-vdW-DF2 against r²SCAN+rVV10": {"on_each_member's_sign": {"agree": 4, "disagree": 0, "too_close_to_tell": 1}, "on_each_pair's_order": {"agree": 8, "disagree": 0, "too_close_to_tell": 2}, "mean_difference": -0.004, "mean_absolute_difference_as_percent_of_the_mean_size": 11.1, "mean_absolute_difference_in_changes_between_members_as_percent_of_their_mean_size": 20.9}, "ωB97M-V against r²SCAN+rVV10": {"on_each_member's_sign": {"agree": 4, "disagree": 0, "too_close_to_tell": 1}, "on_each_pair's_order": {"agree": 8, "disagree": 0, "too_close_to_tell": 2}, "mean_difference": -0.014, "mean_absolute_difference_as_percent_of_the_mean_size": 13.0, "mean_absolute_difference_in_changes_between_members_as_percent_of_their_mean_size": 7.0}, "CCSD(T) on a cluster against r²SCAN+rVV10": {"on_each_member's_sign": {"agree": 4, "disagree": 0, "too_close_to_tell": 1}, "on_each_pair's_order": {"agree": 8, "disagree": 0, "too_close_to_tell": 2}, "mean_difference": 0.02, "mean_absolute_difference_as_percent_of_the_mean_size": 18.5, "mean_absolute_difference_in_changes_between_members_as_percent_of_their_mean_size": 0.0}, "RPBE against r²SCAN+rVV10": {"on_each_member's_sign": {"agree": 4, "disagree": 0, "too_close_to_tell": 1}, "on_each_pair's_order": {"agree": 7, "disagree": 0, "too_close_to_tell": 3}, "mean_difference": 0.016, "mean_absolute_difference_as_percent_of_the_mean_size": 14.8, "mean_absolute_difference_in_changes_between_members_as_percent_of_their_mean_size": 18.6}}}]}